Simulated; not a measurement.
{"formula": "WP5O15", "space_group": "P2_1/m", "property": "effective masses", "method": {"name": "r²SCAN+U+rVV10 without spin–orbit coupling or phonons, as the bare bands' conductivity masses, averaged over each edge's carriers at 300 K", "program": "The DFT code and BoltzTraP2 26.3.1"}, "notes": ["The layers lie in the ab plane.", "A carrier's mass is the harmonic mean over directions.", "The distance to the next band is the least at one k-point, among the states within 0.1 eV of the edge.", "Spin–orbit coupling on its heavy atoms can change the masses markedly.", "The moments are held in their order, which a real crystal may have lost at 300 K. Another order, even of nearly the same energy, can halve or double a heavy mass.", "Values are capped at 50 mₑ. A heavier mass is only rough, and the interpolation's noise can make it far too light.", "These masses can depend strongly on the U, and with the same U two codes differed by a quarter in one of our tests. Real carriers in such a crystal may hop as small polarons, which are left out.", "The remaining notes are on the crystal's structure and ground state.", "The magnetic orders were compared without spin–orbit coupling, which is strong on W, and can change which is lowest.", "r²SCAN+U+rVV10 can choose the wrong magnetic order, or give one to a crystal that really has none.", "A U can give moments to a compound with one d electron that really has none, as it does the metal SrVO₃, and VO₂, whose ions really pair."], "caution": "Some of these results are doubtful; see the notes after them.", "values": {"electron_mass_mₑ": 19, "electron_masses_by_direction_mₑ": {"along c": 6.5, "normal to the bc plane": "over 50", "along b": "over 50"}, "electron_mass_within_layers_mₑ": "over 50", "electron_density_of_states_mass_mₑ": 13, "effective_density_of_conduction_states_at_300_K_per_cm3": 1.1e+21, "distance_to_the_next_conduction_band_of_its_spin_eV": 0.0, "hole_mass_mₑ": 13, "hole_masses_by_direction_mₑ": {"along a": 4.2, "along b": "over 50", "normal to the ab plane": "over 50"}, "hole_mass_within_layers_mₑ": 8.4, "hole_density_of_states_mass_mₑ": 15, "effective_density_of_valence_states_at_300_K_per_cm3": 1.4e+21, "distance_to_the_next_valence_band_of_its_spin_eV": 0.0}, "structure": {"cell": {"a": 5.19, "b": 13.76, "c": 8.347, "beta": 103.51}, "sites": [["W", "2a", 0, 0, 0], ["P", "2e", 0.0508, 0.25, 0.4564], ["P", "4f", 0.1559, 0.0812, 0.66], ["P", "4f", 0.4954, 0.1432, 0.9838], ["O", "2e", 0.3403, 0.25, 0.4842], ["O", "2e", 0.4509, 0.25, 0.0382], ["O", "2e", 0.8547, 0.25, 0.2995], ["O", "4f", 0.002, 0.5348, 0.2159], ["O", "4f", 0.0322, 0.6615, 0.4248], ["O", "4f", 0.2124, 0.6207, 0.9797], ["O", "4f", 0.2821, 0.0116, 0.5737], ["O", "4f", 0.3387, 0.0765, 0.0696], ["O", "4f", 0.381, 0.1424, 0.7955]], "relaxed_in": "r²SCAN+U+rVV10 (U = 3 eV on W)", "starting_structure": "a calculated one from the Alexandria database"}, "ground_state": {"method": "r²SCAN+U+rVV10", "program": "dft", "energy_above_hull_meV_per_atom": 100, "magnetic_order": "antiferromagnetic"}, "notes_on_the_results": {"notes": ["Electrons: 6.46 mₑ along c, 190 normal to the bc plane and 10000 along b, with a harmonic mean of 18.8. Within the layers the mass runs from 71 mₑ along a to 10000 along b, with a harmonic mean of 140. Their density-of-states mass, with all bands and valleys, is 12.6 mₑ. Two bands of one spin meet at the edge, to within 5 meV.", "Holes: 4.20 mₑ along a, 1000 along b and 1500 normal to the ab plane, with a harmonic mean of 12.5. Within the layers the mass runs from 4.20 mₑ along a to 1000 along b, with a harmonic mean of 8.37, or 7.75 with the heavier counted as 50. Their density-of-states mass, with all bands and valleys, is 14.6 mₑ. At the edge's own wavevector, the next band of its spin lies 0.01 eV lower. Among the states within 0.1 eV of the edge, that vertical distance falls to zero.", "The gap of these bands, 1.27 eV, is well under HSE06's, 2.21, but HSE06 can overstate the gaps of such compounds, so either may be the nearer.", "The magnetic cell is twice as large as the crystal's primitive cell. That folds the bands, so the next band can be the same one, brought from another wavevector.", "The remaining notes are on the crystal's structure and ground state.", "The gap in r²SCAN+U+rVV10 may be too narrow, but a U on Mo or W can also open a gap in a crystal that is really a metal."], "on_the_method": {"known_error": "We have no test on magnets or on bands as narrow as its electrons' and holes', whose masses depend strongly on the functional and the U, and whose real carriers often hop as small polarons."}}, "run_times": {"this_property": ["r²SCAN+U+rVV10 single point with band energies, 7 runs (84 atoms, 40 k-points, spin-polarised): from 89 s (bands at 20 k-points) to 6.7 min (bands at 160 k-points) on 16 vCPUs, summing to 35 min.", "BoltzTraP2, band interpolation and Boltzmann transport (84 atoms, 24 bands, 247 irreducible k-points): 4 s on 4 vCPUs (AMD EPYC).", "Together these used 9.4 vCPU-hours."]}}